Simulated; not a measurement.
{"formula": "La3NiRh", "space_group": "C2/m", "property": "plasma frequency and Fermi velocity", "method": {"name": "r²SCAN", "program": "The DFT code and BoltzTraP2 26.3.1", "known_error": "In our tests on 28 metals, its plasma frequencies missed the measured ones by 13% in the median and were mostly too high, most of all in the magnets Fe and FeSn, at 1.7 and 2.6 times the measured."}, "notes": ["BoltzTraP2 interpolated the bands from 4509 irreducible k-points. The sums over the Fermi surface are at 300 K, without spin–orbit coupling. The plasma frequency is Drude's, unscreened. All electrons are taken to have one mean free path λ, which isn't calculated. Correlations that make electrons heavier are left out."], "values": {"plasma_frequency_eV": 2.74, "rms_fermi_velocity_1e5_m_per_s": 3.11, "resistivity_times_mean_free_path_1e-16_ohm_m2": 21.6, "lowest_plasma_frequency_eV": 2.45, "highest_plasma_frequency_eV": 2.88, "resistivity_times_mean_free_path_along_best_axis_1e-16_ohm_m2": 19.8, "resistivity_times_mean_free_path_along_worst_axis_1e-16_ohm_m2": 26.1}, "structure": {"cell": {"a": 13.38, "b": 4.032, "c": 10.763, "beta": 100.28}, "sites": [["La", "4i", 0.1114, 0, 0.2417], ["La", "4i", 0.1286, 0, 0.588], ["La", "4i", 0.3665, 0, 0.0962], ["Ni", "4i", 0.4856, 0, 0.6152], ["Rh", "4i", 0.2604, 0, 0.8305]], "relaxed_in": "r²SCAN", "starting_structure": "a calculated one from the Alexandria database"}, "ground_state": {"method": "r²SCAN", "program": "dft", "energy_above_hull_meV_per_atom": 50, "magnetic_order": "none"}, "notes_on_the_results": {"notes": ["The plasma frequency is 2.88 eV at 2° from c, 2.87 along b and 2.45 at 2° from the normal to the bc plane, with a root mean square of 2.74. On their own k-mesh, these sums have 0.85 states per eV and atom at the Fermi level.", "The resistivity times λ is 19.8 × 10⁻¹⁶ Ω m² along b, 20.0 along c and 26.1 normal to the bc plane, with a harmonic mean of 21.6."]}, "run_times": {"this_property": ["r²SCAN single point with band energies, 13 runs (10 atoms, 180 k-points): from 18 s (bands at 85 k-points) to 54 s (bands at 1,127 k-points) on 16 vCPUs (AMD EPYC), summing to 8.0 min.", "BoltzTraP2, band interpolation and Boltzmann transport, 4 runs (10 atoms, 7 bands): from 2 s (85 irreducible k-points) to 9 s (1,557 irreducible k-points) on 4 vCPUs (Intel Xeon), summing to 16 s.", "BoltzTraP2, band interpolation and Boltzmann transport (10 atoms, 7 bands, 4,509 irreducible k-points): 50 s on 32 vCPUs (AMD EPYC).", "Together these used 2.6 vCPU-hours."]}}